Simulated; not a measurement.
{"formula": "Hf2Ni2InSb", "space_group": "Pm", "property": "electric field gradients and quadrupole couplings", "method": {"name": "r²SCAN", "program": "our DFT code", "known_error": "In our tests on 74 crystals, 83 quadrupole couplings of various elements lay typically 10% from the measured ones, and within 25% four times in five, though small ones can be far off."}, "notes": ["The gradients are for atoms at rest. Vzz is the tensor's principal value of largest size. A coupling is the size of eQVzz/h, for the isotope's tabulated quadrupole moment Q (Stone, IAEA, INDC(NDS)-0833, 2021). A site's number counts its element's sites in the structure's order.", "Spin–orbit coupling is left out, which can move the gradients at and beside Hf, In and Sb. In our tests it moved some heavy elements' by next to nothing, and Bi's in Bi₂Se₃ by over half.", "The remaining notes are on the crystal's structure and ground state.", "In an intermetallic compound, boride, carbide or silicide of a transition metal, the gap in r²SCAN can be too wide as well as too narrow."], "caution": "Some of these results are doubtful; see the notes after them.", "values": {"sites": {"Hf1": {"Vzz_1e21_V_per_m2": -10.1, "asymmetry": 0.12, "isotope": "177Hf", "quadrupole_coupling_size_MHz": 824, "highest_NQR_line_MHz": 176}, "Hf2": {"Vzz_1e21_V_per_m2": 5.96, "asymmetry": 0.41, "isotope": "177Hf", "quadrupole_coupling_size_MHz": 486, "highest_NQR_line_MHz": 102}, "Hf3": {"Vzz_1e21_V_per_m2": -3.91, "asymmetry": 0.7, "isotope": "177Hf", "quadrupole_coupling_size_MHz": 319, "highest_NQR_line_MHz": 64.8}, "Hf4": {"Vzz_1e21_V_per_m2": 7.24, "asymmetry": 0.67, "isotope": "177Hf", "quadrupole_coupling_size_MHz": 590, "highest_NQR_line_MHz": 121}, "Hf5": {"Vzz_1e21_V_per_m2": -5.84, "asymmetry": 0.69, "isotope": "177Hf", "quadrupole_coupling_size_MHz": 476, "highest_NQR_line_MHz": 96.8}, "Hf6": {"Vzz_1e21_V_per_m2": 5.86, "asymmetry": 0.53, "isotope": "177Hf", "quadrupole_coupling_size_MHz": 478, "highest_NQR_line_MHz": 99.4}, "Hf7": {"Vzz_1e21_V_per_m2": 7.04, "asymmetry": 0.19, "isotope": "177Hf", "quadrupole_coupling_size_MHz": 574, "highest_NQR_line_MHz": 123}, "Hf8": {"Vzz_1e21_V_per_m2": 9.62, "asymmetry": 0.11, "isotope": "177Hf", "quadrupole_coupling_size_MHz": 784, "highest_NQR_line_MHz": 168}, "Ni1": {"Vzz_1e21_V_per_m2": -2.99, "asymmetry": 0.09, "isotope": "61Ni", "quadrupole_coupling_size_MHz": 11.7, "highest_NQR_line_MHz": 5.86}, "Ni2": {"Vzz_1e21_V_per_m2": 2.74, "asymmetry": 0.03, "isotope": "61Ni", "quadrupole_coupling_size_MHz": 10.7, "highest_NQR_line_MHz": 5.36}, "Ni3": {"Vzz_1e21_V_per_m2": 2.99, "asymmetry": 0.82, "isotope": "61Ni", "quadrupole_coupling_size_MHz": 11.7, "highest_NQR_line_MHz": 6.49}, "Ni4": {"Vzz_1e21_V_per_m2": -2.85, "asymmetry": 0.83, "isotope": "61Ni", "quadrupole_coupling_size_MHz": 11.2, "highest_NQR_line_MHz": 6.2}, "Ni5": {"Vzz_1e21_V_per_m2": 3.1, "asymmetry": 0.01, "isotope": "61Ni", "quadrupole_coupling_size_MHz": 12.1, "highest_NQR_line_MHz": 6.07}, "Ni6": {"Vzz_1e21_V_per_m2": 2.74, "asymmetry": 0.47, "isotope": "61Ni", "quadrupole_coupling_size_MHz": 10.7, "highest_NQR_line_MHz": 5.56}, "Ni7": {"Vzz_1e21_V_per_m2": -0.43, "asymmetry": 0.99, "isotope": "61Ni", "quadrupole_coupling_size_MHz": 1.7, "highest_NQR_line_MHz": 0.981}, "Ni8": {"Vzz_1e21_V_per_m2": -3.06, "asymmetry": 0.65, "isotope": "61Ni", "quadrupole_coupling_size_MHz": 12.0, "highest_NQR_line_MHz": 6.42}, "In1": {"Vzz_1e21_V_per_m2": 4.03, "asymmetry": 0.56, "isotope": "115In", "quadrupole_coupling_size_MHz": 75.3, "highest_NQR_line_MHz": 12.2}, "In2": {"Vzz_1e21_V_per_m2": -1.13, "asymmetry": 0.13, "isotope": "115In", "quadrupole_coupling_size_MHz": 21.1, "highest_NQR_line_MHz": 3.51}, "In3": {"Vzz_1e21_V_per_m2": 2.98, "asymmetry": 0.17, "isotope": "115In", "quadrupole_coupling_size_MHz": 55.6, "highest_NQR_line_MHz": 9.24}, "In4": {"Vzz_1e21_V_per_m2": 0.88, "asymmetry": 0.94, "isotope": "115In", "quadrupole_coupling_size_MHz": 16.4, "highest_NQR_line_MHz": 2.52}, "Sb1": {"Vzz_1e21_V_per_m2": -6.1, "asymmetry": 0.73, "Vzz_axis": "towards a neighbouring Ni", "isotope": "121Sb", "quadrupole_coupling_size_MHz": 80.1, "highest_NQR_line_MHz": 22.1}, "Sb2": {"Vzz_1e21_V_per_m2": -4.85, "asymmetry": 0.5, "Vzz_axis": "towards a neighbouring Ni", "isotope": "121Sb", "quadrupole_coupling_size_MHz": 63.6, "highest_NQR_line_MHz": 18.3}, "Sb3": {"Vzz_1e21_V_per_m2": 6.15, "asymmetry": 0.84, "Vzz_axis": "along c (towards a neighbouring Ni)", "isotope": "121Sb", "quadrupole_coupling_size_MHz": 80.8, "highest_NQR_line_MHz": 21.9}, "Sb4": {"Vzz_1e21_V_per_m2": 4.79, "asymmetry": 0.0, "Vzz_axis": "towards a neighbouring Ni", "isotope": "121Sb", "quadrupole_coupling_size_MHz": 62.9, "highest_NQR_line_MHz": 18.9}}}, "structure": {"cell": {"a": 10.521, "b": 4.301, "c": 10.521, "beta": 109.49}, "sites": [["Hf", "1a", 0, 0, 0], ["Hf", "1a", 0.2446, 0, 0.7415], ["Hf", "1a", 0.491, 0, 0.5072], ["Hf", "1a", 0.7457, 0, 0.2526], ["Hf", "1b", 0.1227, 0.5, 0.3796], ["Hf", "1b", 0.366, 0.5, 0.1286], ["Hf", "1b", 0.625, 0.5, 0.871], ["Hf", "1b", 0.8679, 0.5, 0.6229], ["Ni", "1a", 0.2465, 0, 0.9958], ["Ni", "1a", 0.4987, 0, 0.757], ["Ni", "1a", 0.7373, 0, 0.4931], ["Ni", "1a", 0.9879, 0, 0.2439], ["Ni", "1b", 0.1187, 0.5, 0.627], ["Ni", "1b", 0.3724, 0.5, 0.3759], ["Ni", "1b", 0.6206, 0.5, 0.1267], ["Ni", "1b", 0.8796, 0.5, 0.8807], ["In", "1a", 0.2443, 0, 0.2522], ["In", "1a", 0.7492, 0, 0.7504], ["In", "1a", 0.9925, 0, 0.4992], ["In", "1b", 0.3716, 0.5, 0.6286], ["Sb", "1a", 0.4949, 0, 0.9987], ["Sb", "1b", 0.1225, 0.5, 0.871], ["Sb", "1b", 0.6156, 0.5, 0.3763], ["Sb", "1b", 0.8718, 0.5, 0.1249]], "relaxed_in": "r²SCAN", "starting_structure": "a calculated one from the Open Quantum Materials Database"}, "ground_state": {"method": "r²SCAN", "program": "our DFT code", "energy_above_hull_meV_per_atom": 20, "magnetic_order": "none"}, "notes_on_the_results": {"notes": ["By Löwdin's projections, Sb1's p orbital along the axis of Vzz holds 1.27 electrons, and the two across it 1.25 each on average; Sb2's p orbital along the axis of Vzz holds 1.26 electrons, and the two across it 1.24 each on average; Sb3's p orbital along the axis of Vzz holds 1.22 electrons, and the two across it 1.26 each on average. These counts move charge from anions to cations, so they compare only between sites with like neighbours, and to about 0.03 electron. In our tests an imbalance of under 0.2 electron followed the gradient poorly.", "The gradient at Ni1, Ni2, Ni3, Ni4, Ni5, Ni6, Ni7 and Ni8 is less sure than the known error says. In our repeats of gradients over 0.3 × 10²¹ V/m² that passed our other checks, our DFT code's and VASP's sizes differed by over a quarter at 17 of 48 sites of Ni and 12 of 44 of Ir, against 4% of all others.", "Where the asymmetry is near 1, Vzz's sign and axis say little.", "The remaining notes are on the crystal's structure and ground state.", "The crystal lies 20 meV per atom above another structure of this formula, one from OQMD in space group I-42d.", "The ground state's band edges weren't searched for again with spin–orbit coupling, so its gap with that may be too wide."]}, "run_times": {"this_property": ["Our DFT code, r²SCAN single point with electric field gradients (24 atoms, 84 k-points): 91 s on 16 vCPUs (Intel Xeon).", "Our DFT code, r²SCAN single point (24 atoms, 84 k-points): 2.0 min on 16 vCPUs (Intel Xeon).", "Together these used 56 vCPU-minutes."]}}